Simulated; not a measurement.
{"formula": "Pu7PBr12", "space_group": "R-3", "property": "plasma frequency and Fermi velocity", "method": {"name": "r²SCAN+U (U = 1 eV on Pu)", "program": "The DFT code and BoltzTraP2 26.3.1", "known_error": "In our tests on 28 metals, its plasma frequencies missed the measured ones by 13% in the median and were mostly too high, most of all in the magnets Fe and FeSn, at 1.7 and 2.6 times the measured."}, "notes": ["BoltzTraP2 interpolated the bands from 452 irreducible k-points. The sums over the Fermi surface are at 300 K, without spin–orbit coupling, averaged over magnetic domains. The plasma frequency is Drude's, unscreened. All electrons are taken to have one mean free path λ, which isn't calculated. Correlations that make electrons heavier are left out.", "In reality an actinide's 5f bands are much changed by spin–orbit coupling and by correlation, which are left out, so these figures are only a rough guide wherever those bands reach the Fermi level.", "These figures depend on the U, and this method can leave a real Mott insulator metallic.", "These are the figures of the magnetic order that is given, and can change much with that order.", "The remaining notes are on the crystal's structure and ground state.", "The ground state's moments on plutonium are the spins alone, without the orbital moments that spin–orbit coupling brings. The real moments on plutonium, and their order, may be quite different, and in many such metals they vanish.", "r²SCAN+U can choose the wrong magnetic order, or give one to a crystal that really has none."], "caution": "The crystal's structure or ground state is in some doubt; see the notes after the results.", "values": {"plasma_frequency_eV": 0.32, "rms_fermi_velocity_1e5_m_per_s": 0.35, "resistivity_times_mean_free_path_1e-16_ohm_m2": 203, "lowest_plasma_frequency_eV": 0.32, "highest_plasma_frequency_eV": 0.33, "resistivity_times_mean_free_path_along_best_axis_1e-16_ohm_m2": 188, "resistivity_times_mean_free_path_along_worst_axis_1e-16_ohm_m2": 211, "spin_polarisation_of_current_percent": 100}, "structure": {"cell": {"a": 15.052, "c": 10.664}, "sites": [["Pu", "3a", 0, 0, 0], ["Pu", "18f", 0.0469, 0.1733, 0.3477], ["P", "3b", 0, 0, 0.5], ["Br", "18f", 0.0207, 0.5873, 0.1621], ["Br", "18f", 0.0477, 0.1768, 0.8282]], "relaxed_in": "r²SCAN+U (U = 1 eV on Pu)", "starting_structure": "a calculated one from the Alexandria database"}, "ground_state": {"method": "r²SCAN+U", "program": "dft", "energy_above_hull_meV_per_atom": 0, "magnetic_order": "ferromagnetic"}, "notes_on_the_results": {"notes": ["The plasma frequency is 0.32 eV in the ab plane and 0.33 along c, with a root mean square of 0.32.", "The resistivity times λ is 211 × 10⁻¹⁶ Ω m² in the ab plane and 188 along c, with a harmonic mean of 203.", "The mean plasma frequency is 0.32 eV for the majority spin and 0.00 eV for the minority spin, which add in squares. In these sums the two spins have 1.09 and 0.00 states per eV and atom. With one relaxation time, the current's spin polarisation is 100%, in favour of the majority spin.", "The remaining notes are on the crystal's structure and ground state.", "An order of the f orbitals strains the crystal by up to 0.2% and shifts atoms by up to 0.01 Å, which is averaged out in the structure that is given.", "The crystal comes out as a metal with its U, which suits insulators: a U favours moments, and an order of charges or orbitals that would open a gap can be missed."]}, "run_times": {"this_property": ["r²SCAN+U single point with band energies, 6 runs (20 atoms, 180 k-points, spin-polarised): from 15 min (bands at 63 k-points) to 44 min (bands at 320 k-points) on 16 vCPUs, summing to 2.5 h.", "BoltzTraP2, band interpolation and Boltzmann transport, 3 runs (20 atoms, 11 bands): from 3 s (63 irreducible k-points) to 3 s (452 irreducible k-points) on 4 vCPUs (Intel Xeon), summing to 9 s.", "Together these used 41 vCPU-hours."]}}